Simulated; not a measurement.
{"formula": "Ag2MnGeS4", "space_group": "I-42m", "property": "magnetocrystalline anisotropy and orbital moments", "method": {"name": "r²SCAN with spin–orbit coupling, in the projected form, by second variation", "program": "dft", "known_error": "On insulators with first-row d³ or high-spin d⁵ ions in our tests, it missed the measured anisotropy by up to 0.35 meV per magnetic atom. On eight of those in the DFT code, second variation missed by up to 0.13 meV, which was half of that crystal's measured value, and gave the wrong sign for one with a tiny anisotropy. r²SCAN has no unique form for spins that can tilt. On 60 random magnets with small cells, in the DFT code but with older PAW data and coarser k-meshes, the spin–orbit part in its multicollinear form, which we trust less, differed from the projected form's by a median of 21%, and had the other sign for 6. In the projected form, second variation came within 10% of self-consistent runs for 56 of the 58 of those that had both."}, "notes": ["In the calculated order, spins are opposed in half of the Mn–Mn pairs at 5.47 Å and in half at 7.05 Å. The real crystal's pattern can be another.", "The anisotropy is for 0 K, and includes the dipolar energy. We haven't tested the orbital moments against measurements.", "The remaining notes are on the crystal's structure and ground state.", "r²SCAN can choose the wrong magnetic order, or give one to a crystal that really has none."], "caution": "The crystal's structure or ground state is in some doubt; see the notes after the results.", "structure": {"cell": {"a": 5.475, "c": 11.79}, "sites": [["Ag", "4d", 0, 0.5, 0.25], ["Mn", "2a", 0, 0, 0], ["Ge", "2b", 0, 0, 0.5], ["S", "8i", 0.2346, 0.2346, 0.3892]], "relaxed_in": "r²SCAN", "starting_structure": "a calculated one from the Alexandria database"}, "values": {"anisotropy_constant_MJ_per_m3": 0.0016, "anisotropy_energy_meV_per_magnetic_atom": 0.0018, "easy_axis": "[012]", "hard_axis": "[0 1 −0.10]", "direction_is_clear_of_the_known_error": false, "orbital_moments_μB": {"spins along [012]": {"Mn": 0.005}, "spins along a": {"Mn": 0.003}}}, "ground_state": {"method": "r²SCAN", "program": "dft", "energy_above_hull_meV_per_atom": 22, "magnetic_order": "antiferromagnetic"}, "notes_on_the_results": {"notes": ["Spin–orbit coupling is added to the collinear state by second variation. In r²SCAN the spin moments within atomic spheres are Mn ±4.21 μB. Without spin–orbit coupling, and on a rough k-mesh, the gap is about 1.2 eV.", "The easiest direction comes out as [012]. Spins along a cost 0.0018 meV per magnetic atom more, and along [0 1 −0.10], the hardest, 0.0424. The barrier between the first two is K = 0.0016 MJ/m³, to within about 0.0003 from the k-points and their smearing. K is less than semilocal functionals usually miss by in an insulator, so which direction is easier isn't settled. The order has less symmetry than the crystal, and this is for the domain whose spins are reversed by the shortest step along b and kept by that along a.", "In meV per magnetic atom, the energy along a less that along [012] is made of +0.0149 from spin–orbit coupling in second variation and −0.0131 from the dipolar fields between the atoms (without a sample's shape). Half the change in each element's spin–orbit energy is Ag −0.0199, Mn +0.0002, Ge +0.0095, S +0.0243. That splits what two elements cause together equally between them, and would add up to the first part if second order were exact.", "Orbital moments are means over a site's atoms, projected on orthogonalised (Löwdin) atomic orbitals, in second variation, and positive where parallel to the atom's spin.", "The dipolar part is summed over the spin density of the run without spin–orbit coupling. It leaves out each atom's field on itself, taking an atom to be all the points that lie nearest to it. With touching spheres as the atoms, it would be −0.0090 meV per magnetic atom, in place of −0.0131.", "In its projected form, r²SCAN sees the spin density only along the direction that is being tested, so a tilt of the spins away from that direction has no exchange field.", "The finest k-mesh has 240 points, with a smearing of 0.05 eV. The directions are compared by their free energies at that smearing. The PAW data and the cutoff, of 528 eV, are the defaults of the DFT code.", "The remaining notes are on the crystal's structure and ground state.", "The crystal lies 22 meV per atom above another structure of this formula, one built by analogy with a form of Li₂MnGeS₄, in space group Pna2_1.", "Without a U, the gap in r²SCAN of a compound with moments on an open d shell can be several times too narrow."]}, "run_times": {"this_property": ["r²SCAN single point (16 atoms, 30 k-points, spin-polarised): 39 s on 4 vCPUs (Intel Xeon).", "NumPy and SciPy, dipolar sum over the spin density: 14 s on 4 vCPUs (Intel Xeon).", "r²SCAN single point with force-theorem magnetic anisotropy, continued from the converged state, 2 runs (16 atoms, 30 k-points, spin-polarised): 2.8 min and 8.3 min (240-point k-mesh for the non-self-consistent bands) on 4 vCPUs (Intel Xeon).", "Together these used 48 vCPU-minutes."]}}